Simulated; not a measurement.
{"formula": "Sr2Cu2CoO2Se2", "space_group": "I4/mmm", "property": "surface energy and band edges", "of": {"face": "(1 0 1)", "terminations": ["Se, with Cu at 0.32 Å beneath it as cut", "CoO, with Se at 0.67 Å beneath it as cut"]}, "method": {"name": "r²SCAN on a slab", "program": "dft", "known_error": "Magnets with a gap are untested, and on ten faces of other crystals ionisation energies were on average 0.8 eV too low in r²SCAN and 0.4 eV off in HSE06, and up to 1.7 and 1.1 too low."}, "notes": ["The slab was started in the crystal's magnetic order, and no other was tried at the face.", "The band edges are the crystal's own, and leave out the face's states in the gap, which either side may hold.", "The moments are sizes, for each element's outermost atoms, however deep those lie. Each is within a sphere whose radius is about 0.4 of its atom's shortest bond, so a change in that bond at the face changes the value by that alone.", "The slab's two sides differ, so its energy and stress are their means, and any pair of numbers is in the order of the terminations.", "The slab's atoms weren't shaken in DFT, so any distortion that orders the orbitals at the face may have been missed. In our tests with a U on six faces whose ions have a choice of orbitals, shaking lowered two surface energies, by 12 and 23%.", "The slab is bare and stoichiometric. A learned potential (PET-OMat) chose its cut and starting positions, from which r²SCAN relaxed it, with its middle held. A reconstruction may have been missed.", "The remaining notes are on the crystal's structure and ground state.", "r²SCAN can choose the wrong magnetic order, or give one to a crystal that really has none."], "caution": "The crystal's structure or ground state is in some doubt; see the notes after the results.", "structure": {"cell": {"a": 4.031, "c": 18.382}, "sites": [["Sr", "4e", 0, 0, 0.4119], ["Cu", "4d", 0, 0.5, 0.25], ["Co", "2a", 0, 0, 0], ["O", "4c", 0, 0.5, 0], ["Se", "4e", 0, 0, 0.1689]], "relaxed_in": "r²SCAN", "starting_structure": "a measured one from the Crystallography Open Database", "slab": {"atoms": 90, "thickness_A": 19.7, "surface_cell": {"a": 8.06, "b": 9.62, "gamma": 102.1}}}, "values": {"mean_surface_energy_J_per_m2": 0.84, "ionisation_energy_eV": [4.15, 4.72], "electron_affinity_eV": [2.86, 3.43], "filled_surface_states_above_valence_top_eV": 0.35, "mean_tensile_surface_stress_averaged_over_directions_N_per_m": 0.9, "outer_atoms_move_out_from_slab_middle_A": [{"Se": 0.06}, {"Co": -0.21, "O": -0.15}], "moment_within_spheres_of_topmost_atoms_μB": [{"Co": 2.38}, {"Co": 2.35}], "their_moment_within_spheres_in_the_crystal_μB": [{"Co": 2.37}, {"Co": 2.37}]}, "ground_state": {"method": "r²SCAN", "program": "dft", "energy_above_hull_meV_per_atom": 36, "magnetic_order": "antiferromagnetic"}, "notes_on_the_results": {"notes": ["A calculation of the band edges in HSE06 failed.", "The cut breaks 10.5 Sr–Se (3.21 Å), 5.3 Cu–Se (2.51 Å), 5.3 Sr–O (2.59 Å) and 2.6 Co–O (2.02 Å) bonds per nm², besides 5.3 Cu–Cu (2.85 Å) and 2.6 Co–Se (3.11 Å) contacts, for the two new faces together.", "Another cut of this face gives 0.86 J/m², as the mean of its two sides.", "The remaining notes are on the crystal's structure and ground state.", "Without a U, the gap in r²SCAN of a compound with moments on an open d shell can be several times too narrow."]}, "run_times": {"this_property": ["The learned potential PET-OMat, first guess at the structure, which DFT may not use (18 atoms): 9 s on 4 vCPUs (Intel Xeon).", "The learned potential PET-OMat, screening and relaxations of candidate slabs, 5 runs: from 45 s (at most 96 atoms, 1 face) to 2.0 min (at most 96 atoms, 9 faces) on 16 vCPUs, summing to 6.8 min.", "r²SCAN single point, 17 runs (spin-polarised): from 35 s (36 atoms, 9 k-points, cell with vacuum) to 27 min (108 atoms, 12 k-points, cell with vacuum) on 16 vCPUs (AMD EPYC), summing to 2.4 h.", "r²SCAN single point, 3 runs (18 atoms, spin-polarised): from 74 s (48 k-points) to 2.4 min (63 k-points) on 4 vCPUs (AMD EPYC), summing to 5.4 min.", "r²SCAN relaxation in a fixed cell, 8 runs (spin-polarised, cell with vacuum): from 72 s (54 atoms, 9 k-points, 4 steps) to 28 min (108 atoms, 6 k-points, 7 steps) on 16 vCPUs (AMD EPYC), summing to 77 min.", "r²SCAN single point with band energies, 4 runs (spin-polarised, cell with vacuum): from 4.3 min (54 atoms, 16 k-points, bands at 28 k-points) to 36 min (108 atoms, 12 k-points, bands at 17 k-points) on 16 vCPUs (AMD EPYC), summing to 88 min.", "r²SCAN single point with band energies (18 atoms, 36 k-points, bands at 1 k-point, spin-polarised): 29 s on 4 vCPUs (AMD EPYC).", "HSE06 single point with band energies (18 atoms, 36 k-points, bands at 2 k-points, spin-polarised): 1.9 min on 16 vCPUs (AMD EPYC).", "HSE06 single point, with its SCF unconverged, 5 runs (4 k-points, spin-polarised, cell with vacuum): from 12 min (54 atoms) to 70 min (72 atoms) on 32 vCPUs, summing to 2.5 h.", "HSE06 single point, with its SCF unconverged (36 atoms, 9 k-points, spin-polarised, cell with vacuum): 7.5 min on 16 vCPUs (AMD EPYC).", "HSE06 single point (36 atoms, 9 k-points, spin-polarised, cell with vacuum): 3.2 h on 16 vCPUs (AMD EPYC).", "HSE06 single point, unfinished (54 atoms, 4 k-points, spin-polarised, cell with vacuum): 5.0 h on 32 vCPUs (AMD EPYC).", "Together these used 379 vCPU-hours.", "These runs were for 4 cuts of its faces together."]}}